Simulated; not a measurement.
{"formula": "MnO(OH)", "space_group": "P2_1/c", "property": "effective masses", "method": {"name": "r²SCAN+U without spin–orbit coupling or phonons, as the bare bands' conductivity masses, averaged over each edge's carriers at 300 K", "program": "The DFT code and BoltzTraP2 26.3.1"}, "notes": ["A carrier's mass is the harmonic mean over directions.", "The distance to the next band is the least at one k-point, among the states within 0.1 eV of the edge.", "The moments are held in their order, which a real crystal may have lost at 300 K. Another order, even of nearly the same energy, can halve or double a heavy mass.", "Values are capped at 50 mₑ. A heavier mass is only rough, and the interpolation's noise can make it far too light.", "These masses can depend strongly on the U, and with the same U two codes differed by a quarter in one of our tests. Real carriers in such a crystal may hop as small polarons, which are left out.", "The remaining notes are on the crystal's structure and ground state.", "In our tests on oxides, the gap in r²SCAN with a U missed measured ones by 0.5 eV on average, and was about as often too wide as too narrow.", "r²SCAN+U can choose the wrong magnetic order, or give one to a crystal that really has none."], "caution": "Some of these results are doubtful; see the notes after them.", "structure": {"cell": {"a": 5.308, "b": 5.3, "c": 5.315, "beta": 114.16}, "sites": [["Mn", "4e", 0.2362, 0.012, 0.2463], ["O", "4e", 0.1252, 0.1253, 0.8798], ["O", "4e", 0.3746, 0.6228, 0.1285], ["H", "4e", 0.2816, 0.5253, 0.2307]], "relaxed_in": "r²SCAN+U (U = 1.7 eV on Mn)", "starting_structure": "a measured one from the Crystallography Open Database"}, "values": {"electron_mass_mₑ": 2.4, "electron_masses_by_direction_mₑ": {"at 33° from the normal to the ab plane": 1.0, "at 33° from a": 6.5, "along b": 11}, "electron_density_of_states_mass_mₑ": 4.7, "effective_density_of_conduction_states_at_300_K_per_cm3": 2.6e+20, "distance_to_the_next_conduction_band_of_its_spin_eV": 0.0, "hole_mass_mₑ": 4.7, "hole_masses_by_direction_mₑ": {"at 33° from the normal to the bc plane": 3.0, "along b": 3.5, "at 33° from c": "over 50"}, "hole_density_of_states_mass_mₑ": 4.8, "effective_density_of_valence_states_at_300_K_per_cm3": 2.7e+20, "distance_to_the_next_valence_band_of_its_spin_eV": 0.06}, "ground_state": {"method": "r²SCAN+U", "program": "dft", "energy_above_hull_meV_per_atom": 0, "magnetic_order": "antiferromagnetic"}, "notes_on_the_results": {"notes": ["Holes: 2.97 mₑ at 33° from the normal to the bc plane, 3.50 along b and 70 at 33° from c, with a harmonic mean of 4.71. Their density-of-states mass, with all bands and valleys, is 4.83 mₑ. At the edge's own wavevector, the next band of its spin lies 0.11 eV lower. Among the states within 0.1 eV of the edge, that vertical distance falls to about 0.06 eV.", "The gap of these bands, 1.77 eV, is well under HSE06's, 3.24, but HSE06 can overstate the gaps of such compounds, so either may be the nearer.", "The magnetic cell is twice as large as the crystal's primitive cell. That folds the bands, so the next band can be the same one, brought from another wavevector.", "The remaining notes are on the crystal's structure and ground state.", "In its magnetic order, a distortion shifts atoms by up to 0.02 Å, which is averaged out in the structure that is given."], "on_the_method": {"known_error": "We have no test on magnets or on bands as narrow as its holes', whose masses depend strongly on the functional and the U, and whose real carriers often hop as small polarons."}}, "run_times": {"this_property": ["r²SCAN+U single point with band energies, 6 runs (32 atoms, 160 k-points, spin-polarised): from 29 s (bands at 1 k-point) to 2.1 min (bands at 320 k-points) on 16 vCPUs (AMD EPYC), summing to 8.7 min.", "BoltzTraP2, band interpolation and Boltzmann transport (32 atoms, 16 bands, 545 irreducible k-points): 7 s on 4 vCPUs (AMD EPYC).", "Together these used 2.3 vCPU-hours."]}}